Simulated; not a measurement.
{"series": "A free film of a compound in the phase polar orthorhombic (Pca2₁) with (001) faces, 8 layers of cations thick, at its crystal's own lattice, with 2 × (O replaced by 2 F) on each face of the cell", "what_changes": "the compound", "about": "These values are gathered from the members' own records, and the series may have further members that aren't given here. A pair of members is compared in the methods that have both. The methods disagree on it if two put it in opposite orders, each by more than any stated margin, and it's otherwise too close to tell if one is within that margin. Signs are counted likewise. A percentage is null where the mean size is within the margin. Agreement between methods doesn't show that they're right.", "quantities": [{"quantity": "the film's energy over the compound's usual crystal, against free HF and H2O at 0 K, in meV per cation", "methods_and_checks": ["Single points, in VASP unless another code is named, on r²SCAN+rVV10 structures that the learned potential PET-MAD searched, at 0 K with static nuclei. One-shot HSE06 is HSE06's energy and levels on r²SCAN+rVV10's orbitals, without self-consistency. It hasn't been checked against measurements. A search with twice the effort, from another seed, found a lower form, by over 0.02 J/m², in 3 of 34 films with an ending or moved ions that keep their phase. The largest gain was 0.09 J/m², or 8% of their mean surface energy. The records give the forms so found, but a film with no such start may have missed as much."], "members": [{"member": "HfO2", "note": "It has left its phase, as it was cut, and its middle fits the monoclinic (P2₁/c) crystal.", "r²SCAN+rVV10": -247.5, "r²SCAN": -272.4, "PBEsol": -226.7, "LDA": -284.2, "one-shot HSE06": -248.2, "HSE06": -249.3}, {"member": "ZrO2", "note": "It has left its phase, as it was cut.", "r²SCAN+rVV10": -258.9, "r²SCAN": -282.3, "PBEsol": -243.3, "LDA": -296.8, "one-shot HSE06": -266.8, "HSE06": -267.9}, {"member": "Hf0.5Zr0.5O2", "note": "It has left its phase, as it was cut, and its middle fits the monoclinic (P2₁/c) crystal.", "r²SCAN+rVV10": -253.2, "r²SCAN": -277.9, "PBEsol": -235.5, "LDA": -290.6, "one-shot HSE06": -258.5, "HSE06": -259.5}], "agreement": {"margin": 3.0, "all methods": {"on_each_member's_sign": {"agree": 3, "disagree": 0}, "on_each_pair's_order": {"agree": 3, "disagree": 0}}, "r²SCAN against r²SCAN+rVV10": {"on_each_member's_sign": {"agree": 3, "disagree": 0}, "on_each_pair's_order": {"agree": 3, "disagree": 0}, "mean_difference": -24.3, "mean_absolute_difference_as_percent_of_the_mean_size": 9.6, "mean_absolute_difference_in_changes_between_members_as_percent_of_their_mean_size": 13.2}, "PBEsol against r²SCAN+rVV10": {"on_each_member's_sign": {"agree": 3, "disagree": 0}, "on_each_pair's_order": {"agree": 3, "disagree": 0}, "mean_difference": 18.0, "mean_absolute_difference_as_percent_of_the_mean_size": 7.1, "mean_absolute_difference_in_changes_between_members_as_percent_of_their_mean_size": 45.6}, "LDA against r²SCAN+rVV10": {"on_each_member's_sign": {"agree": 3, "disagree": 0}, "on_each_pair's_order": {"agree": 3, "disagree": 0}, "mean_difference": -37.3, "mean_absolute_difference_as_percent_of_the_mean_size": 14.7, "mean_absolute_difference_in_changes_between_members_as_percent_of_their_mean_size": 10.5}, "one-shot HSE06 against r²SCAN+rVV10": {"on_each_member's_sign": {"agree": 3, "disagree": 0}, "on_each_pair's_order": {"agree": 3, "disagree": 0}, "mean_difference": -4.63, "mean_absolute_difference_as_percent_of_the_mean_size": 1.8, "mean_absolute_difference_in_changes_between_members_as_percent_of_their_mean_size": 63.2}, "HSE06 against r²SCAN+rVV10": {"on_each_member's_sign": {"agree": 3, "disagree": 0}, "on_each_pair's_order": {"agree": 3, "disagree": 0}, "mean_difference": -5.7, "mean_absolute_difference_as_percent_of_the_mean_size": 2.3, "mean_absolute_difference_in_changes_between_members_as_percent_of_their_mean_size": 63.2}}}, {"quantity": "the film's gap, in eV", "methods_and_checks": ["Single points, in VASP unless another code is named, on r²SCAN+rVV10 structures that the learned potential PET-MAD searched, at 0 K with static nuclei. One-shot HSE06 is HSE06's energy and levels on r²SCAN+rVV10's orbitals, without self-consistency. The crystals' ionisation energies in HSE06, one-shot or self-consistent, against 9 from photoemission on oxides and GaN: 7% off on average (our mark is 10%), and 3 are too large in size; the changes between them are 71% off (mark 50%), and 24 of 27 go the right way. This missed our marks. A search with twice the effort, from another seed, found a lower form, by over 0.02 J/m², in 3 of 34 films with an ending or moved ions that keep their phase. The largest gain was 0.09 J/m², or 8% of their mean surface energy. The records give the forms so found, but a film with no such start may have missed as much. One-shot gaps are wider than self-consistent ones by 10% in TiO2, 32% in CeO2, and within 5% of them in our other compounds that had both."], "members": [{"member": "HfO2", "note": "It has left its phase, as it was cut, and its middle fits the monoclinic (P2₁/c) crystal.", "r²SCAN+rVV10": 4.61, "one-shot HSE06": 5.82, "HSE06": 5.72}, {"member": "ZrO2", "note": "It has left its phase, as it was cut.", "r²SCAN+rVV10": 4.42, "one-shot HSE06": 5.63, "HSE06": 5.54}, {"member": "Hf0.5Zr0.5O2", "note": "It has left its phase, as it was cut, and its middle fits the monoclinic (P2₁/c) crystal.", "r²SCAN+rVV10": 4.35, "one-shot HSE06": 5.55, "HSE06": 5.45}], "agreement": {"margin": 0.05, "all methods": {"on_each_member's_sign": {"agree": 3, "disagree": 0}, "on_each_pair's_order": {"agree": 3, "disagree": 0}}, "one-shot HSE06 against r²SCAN+rVV10": {"on_each_member's_sign": {"agree": 3, "disagree": 0}, "on_each_pair's_order": {"agree": 3, "disagree": 0}, "mean_difference": 1.21, "mean_absolute_difference_as_percent_of_the_mean_size": 27.1, "mean_absolute_difference_in_changes_between_members_as_percent_of_their_mean_size": 3.8}, "HSE06 against r²SCAN+rVV10": {"on_each_member's_sign": {"agree": 3, "disagree": 0}, "on_each_pair's_order": {"agree": 3, "disagree": 0}, "mean_difference": 1.11, "mean_absolute_difference_as_percent_of_the_mean_size": 24.9, "mean_absolute_difference_in_changes_between_members_as_percent_of_their_mean_size": 7.7}}}, {"quantity": "the vacuum's level beside the polarisation's negative face, over that beside its positive one, in eV", "methods_and_checks": ["Single points, in VASP unless another code is named, on r²SCAN+rVV10 structures that the learned potential PET-MAD searched, at 0 K with static nuclei. One-shot HSE06 is HSE06's energy and levels on r²SCAN+rVV10's orbitals, without self-consistency. It hasn't been checked against measurements. A search with twice the effort, from another seed, found a lower form, by over 0.02 J/m², in 3 of 34 films with an ending or moved ions that keep their phase. The largest gain was 0.09 J/m², or 8% of their mean surface energy. The records give the forms so found, but a film with no such start may have missed as much."], "members": [{"member": "HfO2", "note": "It has left its phase, as it was cut, and its middle fits the monoclinic (P2₁/c) crystal.", "r²SCAN+rVV10": 0.0, "r²SCAN": 0.0, "PBEsol": 0.0, "LDA": 0.0}, {"member": "ZrO2", "note": "It has left its phase, as it was cut.", "r²SCAN+rVV10": -0.01, "r²SCAN": -0.01, "PBEsol": -0.01, "LDA": 0.0}, {"member": "Hf0.5Zr0.5O2", "note": "It has left its phase, as it was cut, and its middle fits the monoclinic (P2₁/c) crystal.", "r²SCAN+rVV10": 0.0, "r²SCAN": 0.0, "PBEsol": 0.0, "LDA": 0.0}], "agreement": {"margin": 0.05, "all methods": {"on_each_member's_sign": {"agree": 0, "disagree": 0, "too_close_to_tell": 3}, "on_each_pair's_order": {"agree": 0, "disagree": 0, "too_close_to_tell": 3}}, "r²SCAN against r²SCAN+rVV10": {"on_each_member's_sign": {"agree": 0, "disagree": 0, "too_close_to_tell": 3}, "on_each_pair's_order": {"agree": 0, "disagree": 0, "too_close_to_tell": 3}, "mean_difference": 0.0, "mean_absolute_difference_as_percent_of_the_mean_size": null, "mean_absolute_difference_in_changes_between_members_as_percent_of_their_mean_size": null}, "PBEsol against r²SCAN+rVV10": {"on_each_member's_sign": {"agree": 0, "disagree": 0, "too_close_to_tell": 3}, "on_each_pair's_order": {"agree": 0, "disagree": 0, "too_close_to_tell": 3}, "mean_difference": 0.0, "mean_absolute_difference_as_percent_of_the_mean_size": null, "mean_absolute_difference_in_changes_between_members_as_percent_of_their_mean_size": null}, "LDA against r²SCAN+rVV10": {"on_each_member's_sign": {"agree": 0, "disagree": 0, "too_close_to_tell": 3}, "on_each_pair's_order": {"agree": 0, "disagree": 0, "too_close_to_tell": 3}, "mean_difference": 0.00333, "mean_absolute_difference_as_percent_of_the_mean_size": null, "mean_absolute_difference_in_changes_between_members_as_percent_of_their_mean_size": null}}}]}